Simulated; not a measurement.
{"material": "HfO2 with Be on 3.12% of the cation sites and compensating vacancies on 1.56% of the O sites, as a (001) film at +2% biaxial strain", "series": ["HfO2 with 1 X on cation sites and 1 anion vacancy, in a cell of 32 formula units, as a (001) film at +2% strain: the element X changes", "Fluorite oxides with 1 Be on cation sites and 1 anion vacancy, in a cell of 32 formula units, as a (001) film at +2% strain: the host changes", "HfO2 with 1 Be on cation sites and 1 anion vacancy, in a cell of 32 formula units, as a (001) film: the strain changes"], "method": "Plane-wave PAW DFT in our DFT code, with static nuclei, in a neutral periodic cell of 32 formula units, Hf31BeO63. Structures were searched with the learned potential PET-MAD, which also proposed the steps, and relaxed on r²SCAN+rVV10's forces at the k-point (¼, ¼, ¼). Values in r²SCAN, PBEsol and LDA are each relaxed again in that functional, on its own lattice, and HSE06's are single points on the r²SCAN+rVV10 structures. Energies, gaps and charges are taken on four k-points that include Γ, after a search for lower electronic states, which also tries spin in the main method, and in the others if the gap is narrow. A gap is between the last filled and the first empty level there, a defect's included. The smooth cutoff is centred at 570 eV, or 510 eV in HSE06. The film is a bulk cell with no surfaces, whose plane is held at this strain from the same composition's stress-free polar phase (positive is tensile). It can stretch and shear out of that plane. The polar phase's long axis is a, its polar and spacer layers alternate along b, and its polar axis is c. Space groups are those of the pure oxides. The starting state was tested for a plateau by relaxing its atoms further, towards 0.001 eV/Å, and then its cell if they moved, and any fall of over 0.5 meV per formula unit was kept. The reversed states and any minimum on a route weren't tested so. The cations are in one fixed quasi-random arrangement. Coordinations are Hoppe's effective ones, with their weighted bond lengths. The dopants' and vacancies' sites aren't searched again in the reversed state, so it can differ in energy. Uniform reversal is a climbing elastic band on which the rows of anions along c are held in step, as is the ions' net shift along a and b. The atoms are otherwise free. A barrier is its top over the starting state. That top wasn't tested for a second unstable direction, so a lower way may lie beside it. The polarisation is half the charge that a reversal moves along c, by Berry phases. Those phases, and the images' and the reversed state's energies, are at (¼, ¼, ¼). The steepest slope is the field along c at which the band's own path would run downhill throughout. Nothing is relaxed in a field, so it only estimates the intrinsic coercive field. Real films switch by nuclei and moving walls, at lower fields. The free path holds no atoms, and its barrier depends on the cell's size. It was searched with PET-MAD, on which its way between the saddles rests. The other methods have only the saddle that is highest in the main one.", "known_errors": ["The checks against measurements give mean differences, for r²SCAN+rVV10 unless another method is named. Our marks were set beforehand. A value's is in brackets, and changes between compositions or stresses have to be within 50% of their size, with 80% going the right way.", "The polarisation by the tetragonal route, against spontaneous ones inferred from Y-doped HfO2 films: 12% off on 3 values (mark 20%). This met our marks.", "That polarisation, against √3 times the remanent one of (111) HfO2 films with Ce, Y or Zr: 2.1 times as large on 5 values (mark 20%); the changes are 46% off; 2 of 2 go the right way. This missed our marks. A remanent value counts only the part of a film that is polar and switches.", "The steepest slope of a uniform reversal's energy against its polarisation, on the route where it's least, against the coercive fields along c of (111) HfO2 films with Ce, Y or Zr: 7.7 times as large on 5 values (mark 50%). This missed our marks. Films switch by nuclei and moving walls.", "Barriers have no measured values. Other dopants weren't checked, nor the effects of vacancies or strain.", "VASP's r²SCAN+rVV10 differs by 4% on 22 barriers (of 74 meV per formula unit on average).", "In undoped crystals, on 24 barriers (of 106 meV per formula unit on average), the differences from the RPA are 5% for r²SCAN+rVV10, 7% for r²SCAN, 5% for PBEsol, 9% for LDA and 12% for HSE06.", "The free path is searched twice, the second time harder, and the lower sound one is kept. ", "Our DFT code warns that the Berry phases' mesh is coarse, but 2×2×4 k-points changed 15 polarisations by 0.3% at most.", "Another quasi-random arrangement of the dopants changed 48 uniform barriers by 11% on average, and 37 meV per formula unit at most."], "doubts": ["Some of these results are doubtful; see the notes after them."], "starting_state": {"r²SCAN+rVV10": {"a_b_c_A": [5.336, 5.133, 4.977], "angles_deg": [90.4, 90.2, 90.0], "volume_per_cation_site_A3": 34.08, "by_element": {"Be": {"coordination": 3.0, "bond_A": 1.567, "bader_charge_e": 1.76}, "Hf": {"coordination": 6.5, "bond_A": 2.137, "bader_charge_e": 2.73}, "O": {"coordination": 3.2, "bond_A": 2.111, "bader_charge_e": -1.37}}, "mean_anion_shifts_from_fluorite_A": {"tetragonal_along_a": 0.379, "polar_along_c": 0.246, "antipolar_along_c": 0.275}, "mean_stress_in_the_plane_GPa": 8.1}, "gap_eV": {"r²SCAN+rVV10": 4.14, "HSE06": 5.33}}, "uniform_reversal": {"by the tetragonal structure": {"motion": "The threefold oxygens go back through their fluorite sites, and the same layers end polar.", "polarisation_uC_per_cm2": {"r²SCAN+rVV10": 42.5, "r²SCAN": 39.1, "PBEsol": 42.7, "LDA": 46.9}, "no_field": "The r²SCAN+rVV10 band left this route.", "r²SCAN+rVV10": {"tetragonal_minimum": "none, so the band may pass by other structures", "note": "A structure on the way lies below both polar states, so they're only metastable against it.", "anions'_mean_travel_against_the_cations_A": 0.49, "effective_charge_of_an_anion_over_that_travel_e": -1.87, "images": {"charge_switched_uC_per_cm2": [0.0, 9.1, 26.8, 42.1, 38.8, 40.6, 40.2, 38.5, 39.9, 39.4, 39.5, 40.5, 39.7, 41.9, 46.0, 43.6, 43.4, 44.2, 46.1, 47.9, 49.4, 49.8, 49.4, 53.3, 57.6, 64.1, 71.3, 78.2, 84.9], "largest_force_left_eV_per_A": 0.12}}, "top": {"r²SCAN+rVV10": {"a_b_c_A": [5.336, 5.133, 4.999], "angles_deg": [90.6, 90.1, 90.0], "volume_per_cation_site_A3": 34.23, "by_element": {"Be": {"coordination": 3.0, "bond_A": 1.554, "bader_charge_e": 1.76}, "Hf": {"coordination": 6.0, "bond_A": 2.112, "bader_charge_e": 2.73}, "O": {"coordination": 2.9, "bond_A": 2.088, "bader_charge_e": -1.37}}, "mean_anion_shifts_from_fluorite_A": {"tetragonal_along_a": 0.358, "polar_along_c": -0.01, "antipolar_along_c": 0.025}, "mean_stress_in_the_plane_GPa": 4.3}, "gap_eV": {"r²SCAN+rVV10": 4.78, "HSE06": 5.97}}}, "with the layers changing roles": {"motion": "The spacer layers turn polar as the polar ones turn into spacers. Halfway is the Pbcn structure, or the tetragonal one where the antipolar shift vanishes.", "HSE06_along_the_band": {"about": "The r²SCAN+rVV10 top is image 18, where the start is 0. HSE06 was run on each inner image whose r²SCAN+rVV10 energy over the start is positive and exceeds 80% of HSE06's at that top, and its highest counts as its top. Its own path wasn't relaxed."}, "polarisation_uC_per_cm2": {"r²SCAN+rVV10": 40.4, "PBEsol": 40.8, "LDA": 44.5}, "no_field": "In r²SCAN+rVV10, r²SCAN, PBEsol and LDA the band takes another way, or is too irregular for one.", "antipolar_shift_near_halfway_A": {"r²SCAN+rVV10": 0.28, "r²SCAN": 0.28, "PBEsol": 0.28, "LDA": 0.28}, "r²SCAN+rVV10": {"note": "A structure on the way lies below both polar states, so they're only metastable against it.", "anions'_mean_travel_against_the_cations_A": 0.458, "effective_charge_of_an_anion_over_that_travel_e": -1.91, "images": {"charge_switched_uC_per_cm2": [0.0, 4.4, 9.2, 14.3, 19.2, 24.2, 29.0, 33.4, 37.1, 39.5, 43.4, 47.1, 51.6, 57.0, 63.2, 69.4, 71.4, 73.7, 76.5, 79.4, 81.6, 81.6, 81.9, 82.0, 81.3, 80.8], "largest_force_left_eV_per_A": 0.06}}, "top": {"r²SCAN+rVV10": {"a_b_c_A": [5.336, 5.133, 5.014], "angles_deg": [89.9, 91.7, 90.0], "volume_per_cation_site_A3": 34.32, "by_element": {"Be": {"coordination": 3.0, "bond_A": 1.602, "bader_charge_e": 1.77}, "Hf": {"coordination": 6.3, "bond_A": 2.123, "bader_charge_e": 2.73}, "O": {"coordination": 3.1, "bond_A": 2.099, "bader_charge_e": -1.37}}, "mean_anion_shifts_from_fluorite_A": {"tetragonal_along_a": 0.395, "polar_along_c": -0.2, "antipolar_along_c": 0.266}, "mean_stress_in_the_plane_GPa": 6.3}, "gap_eV": {"r²SCAN+rVV10": 4.37, "HSE06": 5.57}}}, "across the cation planes": {"motion": "The threefold oxygens go on through a plane of cations, by the Pbcm structure. That moves charge the opposite way to the other two routes.", "polarisation_uC_per_cm2": {"r²SCAN+rVV10": 72.4, "r²SCAN": 75.6, "PBEsol": 73.1, "LDA": 70.7}, "steepest_slope_as_a_field_there_and_back_MV_per_cm": {"r²SCAN+rVV10": [25.4, 15.6], "r²SCAN": [26.3, 16.7], "PBEsol": [25.8, 15.5], "LDA": [26.8, 15.2]}, "r²SCAN+rVV10": {"anions'_mean_travel_against_the_cations_A": 0.746, "effective_charge_of_an_anion_over_that_travel_e": -2.1, "images": {"charge_switched_uC_per_cm2": [0.0, 6.6, 15.4, 27.3, 47.1, 73.1, 93.0, 111.2, 126.0, 136.8, 144.8], "largest_force_left_eV_per_A": 0.08}}, "top": {"r²SCAN+rVV10": {"a_b_c_A": [5.336, 5.133, 4.774], "angles_deg": [89.8, 89.8, 90.0], "volume_per_cation_site_A3": 32.69, "by_element": {"Be": {"coordination": 2.9, "bond_A": 1.574, "bader_charge_e": 1.76}, "Hf": {"coordination": 6.4, "bond_A": 2.142, "bader_charge_e": 2.72}, "O": {"coordination": 3.1, "bond_A": 2.112, "bader_charge_e": -1.37}}, "mean_anion_shifts_from_fluorite_A": {"tetragonal_along_a": 0.387, "polar_along_c": 0.61, "antipolar_along_c": 0.595}, "mean_stress_in_the_plane_GPa": 8.4}, "gap_eV": {"r²SCAN+rVV10": 3.5, "HSE06": 4.67}}}}, "easiest_uniform_route": {"r²SCAN+rVV10": "with the layers changing roles", "r²SCAN": "with the layers changing roles", "PBEsol": "with the layers changing roles", "LDA": "with the layers changing roles", "HSE06": "with the layers changing roles"}, "lowest_free_path_found": {"search": "PET-MAD relaxed 14 paths, towards 3 reversed states. The one that was kept, by its r²SCAN+rVV10 top, began as the route with the layers changing roles, taken as a moving front. It has 3 high summits in PET-MAD, of which r²SCAN+rVV10 refined 1.", "r²SCAN+rVV10": {"barrier_eV_per_cell": 0.7, "barrier_over_the_lowest_uniform_one": 0.71, "rows_of_oxygen_at_the_top": {"under a fifth of the way": 0, "on their way": 0, "over four fifths of the way": 16}}, "top": {"r²SCAN+rVV10": {"a_b_c_A": [5.336, 5.133, 5.019], "angles_deg": [90.1, 92.0, 90.0], "volume_per_cation_site_A3": 34.35, "by_element": {"Be": {"coordination": 3.0, "bond_A": 1.577, "bader_charge_e": 1.76}, "Hf": {"coordination": 6.3, "bond_A": 2.122, "bader_charge_e": 2.73}, "O": {"coordination": 3.1, "bond_A": 2.096, "bader_charge_e": -1.37}}, "mean_anion_shifts_from_fluorite_A": {"tetragonal_along_a": 0.399, "polar_along_c": -0.201, "antipolar_along_c": 0.274}, "mean_stress_in_the_plane_GPa": 6.1}, "gap_eV": {"r²SCAN+rVV10": 4.41, "HSE06": 5.61}}}, "r²SCAN+rVV10_structure_at_the_top_with_the_layers_changing_roles": {"cell_A": [[10.673, 0.0, 0.0], [0.0, 10.266, 0.0], [-0.297, 0.026, 10.023]], "fractional_positions": {"Be": "0.0308 0.9184 0.0091", "Hf": "0.0176 0.9956 0.5359; 0.9913 0.2721 0.3003; 0.9846 0.2611 0.7826; 0.0190 0.4955 0.0285; 0.0183 0.5101 0.5285; 0.9740 0.7662 0.2791; 0.9896 0.7626 0.7848; 0.2174 0.9986 0.2715; 0.2299 0.0011 0.7902; 0.2657 0.2603 0.0338; 0.2676 0.2504 0.5247; 0.2348 0.4984 0.2852; 0.2326 0.4923 0.7782; 0.2723 0.7469 0.0214; 0.2677 0.7677 0.5327; 0.5167 0.0108 0.0190; 0.5165 0.9955 0.5337; 0.4841 0.2622 0.2858; 0.4805 0.2680 0.7775; 0.5148 0.4980 0.0316; 0.5153 0.5065 0.5227; 0.4769 0.7686 0.2815; 0.4886 0.7659 0.7815; 0.7282 0.9928 0.2804; 0.7441 0.9993 0.7880; 0.7517 0.2675 0.0232; 0.7657 0.2526 0.5253; 0.7349 0.4953 0.2845; 0.7324 0.4959 0.7749; 0.7653 0.7460 0.0184; 0.7667 0.7647 0.5335", "O": "0.1810 0.1127 0.1154; 0.0710 0.1029 0.3683; 0.1883 0.0915 0.6073; 0.0776 0.0995 0.8425; 0.1066 0.3637 0.1622; 0.1400 0.3635 0.4122; 0.0990 0.3724 0.6607; 0.1392 0.3591 0.9089; 0.1862 0.5944 0.1070; 0.0707 0.5964 0.3517; 0.1865 0.5984 0.6033; 0.0770 0.5973 0.8594; 0.0698 0.8881 0.1592; 0.1329 0.8588 0.4102; 0.1183 0.8597 0.6658; 0.1396 0.8587 0.9203; 0.4372 0.1603 0.1091; 0.3223 0.1561 0.3527; 0.4363 0.1587 0.6039; 0.3317 0.1543 0.8639; 0.3599 0.3930 0.1608; 0.3895 0.3911 0.4108; 0.3487 0.3820 0.6593; 0.3886 0.3976 0.9066; 0.4372 0.6581 0.1058; 0.3242 0.6548 0.3635; 0.4361 0.6612 0.6079; 0.3276 0.6558 0.8489; 0.3299 0.8740 0.1633; 0.3873 0.8954 0.4086; 0.3674 0.8961 0.6588; 0.3935 0.8910 0.9106; 0.6964 0.0978 0.1044; 0.5756 0.1005 0.3654; 0.6878 0.0947 0.6126; 0.5817 0.1055 0.8538; 0.6084 0.3600 0.1567; 0.6409 0.3623 0.4078; 0.5989 0.3728 0.6571; 0.6328 0.3657 0.9037; 0.6877 0.5871 0.1070; 0.5719 0.5950 0.3489; 0.6842 0.5987 0.6036; 0.5792 0.6056 0.8645; 0.5797 0.8872 0.1641; 0.6352 0.8565 0.4086; 0.6182 0.8617 0.6609; 0.6460 0.8683 0.9113; 0.8267 0.1572 0.3497; 0.9343 0.1582 0.6044; 0.8297 0.1572 0.8705; 0.8619 0.3607 0.1618; 0.8911 0.3950 0.4134; 0.8474 0.3812 0.6608; 0.8856 0.3956 0.9109; 0.9317 0.6459 0.1092; 0.8224 0.6515 0.3680; 0.9345 0.6621 0.6103; 0.8279 0.6553 0.8484; 0.8223 0.8580 0.1694; 0.8849 0.8975 0.4076; 0.8677 0.8955 0.6610; 0.9045 0.8844 0.9217"}}, "notes_on_the_results": {"doubts": ["In r²SCAN+rVV10 the band by the tetragonal structure falls into another phase, and has its top between two forms of that, so its top (57.8 meV per formula unit) isn't counted as this route's barrier, and nor are the other methods'.", "In r²SCAN+rVV10 the band with the layers changing roles passes through a structure 70 meV per formula unit below both polar states. The barrier that is given counts from the start, and the climb out of that structure is larger.", "In PET-MAD the free path passes through a structure 92 meV per formula unit below both polar states. The barrier that is given counts from the start, and the climb out of that structure is larger."]}, "run_times": ["tighter r²SCAN+rVV10 relaxations of the phases in our DFT code, 6 runs (95 atoms): 81 to 641 s each on 8 vCPUs (AMD EPYC 9755, Intel Xeon).", "one route's r²SCAN+rVV10 relaxations and elastic bands in our DFT code, with starts and steps from PET-MAD, 3 runs (95 atoms): 1,211 to 6,343 s each on 4 vCPUs (AMD EPYC).", "a search for paths with PET-MAD, and its r²SCAN+rVV10 saddles in our DFT code, 2 runs (95 atoms): 940 to 2,527 s each on 16 vCPUs (AMD EPYC, AMD EPYC 9755).", "r²SCAN+rVV10 single points in our DFT code, with a search for lower electronic states and Bader charges (95 atoms): 2,797 s on 8 vCPUs (AMD EPYC 9755).", "the phases, bands and saddle relaxed again in r²SCAN, in our DFT code, with steps from PET-MAD (95 atoms): 6,815 s on 8 vCPUs (AMD EPYC 9755).", "tighter r²SCAN relaxations of the phases in our DFT code (95 atoms): 370 s on 8 vCPUs (AMD EPYC 9755).", "r²SCAN single points in our DFT code, with a search for lower electronic states (95 atoms): 944 s on 8 vCPUs (AMD EPYC 9755).", "the phases, bands and saddle relaxed again in PBEsol, in our DFT code, with steps from PET-MAD (95 atoms): 3,881 s on 8 vCPUs (AMD EPYC 9755).", "tighter PBEsol relaxations of the phases in our DFT code (95 atoms): 284 s on 8 vCPUs (AMD EPYC 9755).", "PBEsol single points in our DFT code, with a search for lower electronic states (95 atoms): 278 s on 8 vCPUs (AMD EPYC 9755).", "the phases, bands and saddle relaxed again in LDA, in our DFT code, with steps from PET-MAD (95 atoms): 5,127 s on 8 vCPUs (AMD EPYC 9755).", "tighter LDA relaxations of the phases in our DFT code (95 atoms): 204 s on 8 vCPUs (AMD EPYC 9755).", "LDA single points in our DFT code, with a search for lower electronic states (95 atoms): 206 s on 8 vCPUs (AMD EPYC 9755).", "HSE06 single points in our DFT code, with a search for lower electronic states, 3 runs (95 atoms): 15 to 87 s each on one H100.", "r²SCAN+rVV10 single points in our DFT code, with a search for lower electronic states and Berry phases (95 atoms): 1,828 s on 16 vCPUs (AMD EPYC).", "r²SCAN single points in our DFT code, with a search for lower electronic states and Berry phases (95 atoms): 6,221 s on 8 vCPUs (AMD EPYC 9755).", "PBEsol single points in our DFT code, with a search for lower electronic states and Berry phases (95 atoms): 1,407 s on 8 vCPUs (AMD EPYC 9755).", "LDA single points in our DFT code, with a search for lower electronic states and Berry phases (95 atoms): 1,213 s on 8 vCPUs (AMD EPYC 9755)."]}